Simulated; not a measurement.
{"formula": "La8Ag2Zn", "space_group": "C2/m", "property": "relaxed structure and formation energy", "method": {"name": "r²SCAN", "program": "dft", "known_error": "On alloys and other crystals with few anions or none in our tests, it missed measured formation enthalpies by 0.05 eV per atom and volumes by 1.5% on average. Its competing phases and elements may have used any of our builds. Put on one zero, their energies agreed within 0.13 meV per atom in nine of ten, but about one magnetic run in fifty ended in another state."}, "notes": ["A learned potential took the relaxation's first steps, and DFT finished it. No distortion of lower symmetry was looked for, except any that an order of spins or orbitals brings, so the crystal may be unstable against one.", "The hull is built from a list of measured and predicted phases of these elements, in the same method. Most of those were relaxed by a learned potential and then loosely by DFT, which in a few left the potential's cell as it was.", "In our tests the cohesive energies of 22 transition metals missed by 0.4 eV per atom on average, and a compound carries its elements' errors in proportion.", "The states at the Fermi level are averaged over about 0.1 eV.", "A label such as La1 counts that element's sites, in the structure's order.", "The formation energy is relative to double hcp La, fcc Ag and hcp Zn.", "Our list of phases has no other structure of this formula, so none was compared."], "structure": {"cell": {"a": 19.068, "b": 5.374, "c": 7.195, "beta": 109.46}, "sites": [["La", "4i", 0.0872, 0, 0.4676], ["La", "4i", 0.1694, 0, 1.0052], ["La", "4i", 0.302, 0, 0.6744], ["La", "4i", 0.4808, 0, 0.2187], ["Ag", "4i", 0.3289, 0, 0.2722], ["Zn", "2a", 0, 0, 0]], "relaxed_in": "r²SCAN", "before_relaxation": {"source": "a calculated one from the Alexandria database", "space_group": "C2/m", "cell": {"a": 19.016, "b": 5.377, "c": 7.193, "beta": 108.8}, "sites": [["La", "4i", 0.0884, 0, 0.4659], ["La", "4i", 0.1681, 0, 0.9983], ["La", "4i", 0.3016, 0, 0.6812], ["La", "4i", 0.481, 0, 0.2223], ["Ag", "4i", 0.3272, 0, 0.2758], ["Zn", "2a", 0, 0, 0]]}}, "values": {"formation_energy_eV_per_atom": -0.155, "energy_above_hull_meV_per_atom": 10, "cohesive_energy_eV_per_atom": 3.67, "band_gap_eV": 0.0, "states_at_fermi_level_per_eV_per_atom": 1.12, "unenhanced_sommerfeld_coefficient_mJ_per_K2_per_mol_of_atoms": 2.64, "density_g_per_cm3": 6.65, "volume_Å3_per_atom": 31.6, "magnetic_order": "none", "dimensions_of_bonding": 3, "is_polar": false, "nearest_neighbours_Å": {"La–Ag": 3.01, "La–Zn": 3.2}, "neighbours": {"La1": "1 Zn at 3.22 Å, 2 Ag at 3.36 Å and 9 La at 3.48 to 3.99 Å", "La2": "3 Ag (1 at 3.01 and 2 at 3.35 Å), 1 Zn at 3.22 Å and 9 La at 3.46 to 4.12 Å", "La3": "3 Ag (1 at 3.10 and 2 at 3.77 Å) and 9 La at 3.46 to 4.01 Å", "La4": "1 Ag at 3.05 Å, 2 Zn at 3.20 Å and 9 La at 3.46 to 3.99 Å", "Ag": "9 La (7 at 3.01 to 3.36 and 2 at 3.77 Å)", "Zn": "8 La (4 at 3.20 and 4 at 3.22 Å) [cube]"}, "energy_above_that_mixture_meV_per_atom": 10}, "notes_on_the_results": {"notes": ["No lower state came from starting with parallel or opposed spins."]}, "run_times": {"relaxation_and_ground_state": ["The learned potential PET-MAD, first guess at the structure, which DFT may not use (11 atoms): 13 s on 4 vCPUs (AMD EPYC).", "r²SCAN single point, 2 runs (11 atoms): 23 s (120 k-points, light settings) and 45 s (36 k-points, spin-polarised) on 4 vCPUs (AMD EPYC).", "r²SCAN single point, 20 runs (11 atoms): from 15 s (240 k-points) to 29 s (120 k-points, spin-polarised, light settings) on 16 vCPUs (AMD EPYC), summing to 7.2 min.", "r²SCAN relaxation, 2 runs (11 atoms): 18 s (120 k-points, 5 steps) and 44 s (144 k-points, 9 steps) on 16 vCPUs (AMD EPYC).", "r²SCAN single point with band energies (11 atoms, 144 k-points, bands at 204 k-points): 33 s on 16 vCPUs (AMD EPYC).", "Together these used 2.4 vCPU-hours."]}}